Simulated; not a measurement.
{"formula": "Rb2Te3", "space_group": "Pnma", "property": "refractive index and optical absorption", "method": {"name": "r²SCAN+rVV10 by independent particles, moved to HSE06's gap, without excitons, local fields, phonons or spin–orbit coupling", "program": "dft", "known_error": "In our tests on 54 crystals with direct gaps over 1.2 eV, it missed the refractive index measured below the gap by 3% on average, while Abbe numbers were about a quarter too high, and absorption near the edge was often only half the measured."}, "notes": ["Local fields, which are strong in a molecule or a molecular ion, would lower the index most along its bonds, and can halve the birefringence. If p, d or f levels of Te form a band edge, spin–orbit coupling mixes them, which can brighten a weak or forbidden transition, though not one that parity forbids, and can shrink the spread between polarisations.", "The onsets share the error of HSE06's gap. In our tests on 150 semiconductors to which it gave 1 to 4 eV, HSE06 missed the measured gap by 0.3 eV on average, and was up to about 1 eV too narrow in ionic ones.", "Coordinates of k are in the reciprocal axes of the conventional cell.", "The remaining notes are on the crystal's structure and ground state.", "Without spin–orbit coupling, a narrow gap in r²SCAN+rVV10 of a compound of Sb, Te, Hg or Tl can be too wide as well as too narrow."], "caution": "Some of these results are doubtful; see the notes after them.", "structure": {"cell": {"a": 16.203, "b": 10.618, "c": 4.646}, "sites": [["Rb", "8d", 0.1234, 0.0314, 0.2188], ["Te", "4c", 0.0139, 0.25, 0.7024], ["Te", "4c", 0.2413, 0.25, 0.7822], ["Te", "4c", 0.376, 0.25, 0.1744]], "relaxed_in": "r²SCAN+rVV10", "starting_structure": "a measured one from the Crystallography Open Database"}, "values": {"refractive_index_at_long_wavelengths": 2.72, "electronic_permittivity": 7.7, "refractive_index_at_589_nm": 3.97, "refractive_index_at_589_nm_by_polarisation": {"along a": 5.55, "along b": 2.08, "along c": 4.28}, "birefringence_at_long_wavelengths": 1.297, "birefringence_at_589_nm": 3.475, "abbe_number": null, "onset_of_direct_absorption_at_1_per_μm_eV": 1.94, "onset_above_band_gap_eV": 0.56, "onset_of_direct_absorption_at_10_per_μm_eV": 2.04, "direct_absorption_at_589_nm_per_μm": 15, "efficiency_of_an_ideal_solar_cell_0.5_μm_thick_by_direct_absorption_percent": 17.2}, "ground_state": {"method": "r²SCAN+rVV10", "program": "dft", "energy_above_hull_meV_per_atom": 0, "magnetic_order": "none"}, "notes_on_the_results": {"notes": ["Every transition is moved up by 0.48 eV, which makes the least direct gap 1.63 eV, as in HSE06. The band gap in HSE06 is 1.39 eV, and without phonons nothing is absorbed between the two.", "The transition across r²SCAN+rVV10's least direct gap, at a point near k = (0, 0, 0.15), is forbidden or nearly so: its Kane energy 2|p|²/m is under 0.01 eV. The first transition at that point whose mean Kane energy is 1 eV or more lies 0.44 eV higher.", "Direct absorption that is under 1 per μm, but can still matter in a thick piece, begins at the least direct gap of 1.63 eV.", "Some polarisation reaches 1 per μm at 1.89 eV, and each has done so by 1.95 eV. But they don't all reach it at once until 3.01 eV. By axis, it is first reached at 1.95 eV along a, 1.89 eV along b and 1.94 eV along c.", "Up to 9 eV, the mean ε₂, smoothed by 0.1 eV, has peaks of 13 at 2.6 eV, 4.8 at 4.5 eV and 5.8 at 6.4 eV.", "Light of 589 nm lies above the direct gap, so the index there is the real part of a complex one, which we haven't tested and which can change fast with the wavelength. The mean index doesn't rise from 656 nm to 486, where it is 3.53 and 3.44, so it has no Abbe number.", "The mean indices, the absorption, its onsets and the efficiency are from n and k averaged over the three principal polarisations, whose permittivities are the eigenvalues of the complex tensor. The electronic permittivity is the mean of those eigenvalues in the static limit, and so needn't be the mean index squared. At 589 nm the three polarisations have indices of 2.08, 4.28 and 5.55, and coefficients 4πk/λ of 0.25, 20 and 26 per μm. Where the polarisations differ much, a real film or powder can be far from their mean, depending on its grains' size and orientation.", "Sunlight (AM1.5G) offers 33.4 mA/cm² above the band gap of 1.39 eV, of which a film 500 nm thick on a mirror, with no reflection at its front, absorbs 17.4 by direct transitions. With only the radiative loss of a perfect absorber with that gap, a film's efficiency would be 17.2%.", "Spin–orbit coupling, which is left out, narrows the least direct gap by 0.17 eV, and may move the onsets by as much."]}, "run_times": {"this_property": ["HSE06 single point with band energies (20 atoms, 10 k-points, bands at 6 k-points): 24 s on 32 vCPUs (AMD EPYC).", "r²SCAN+rVV10 single point with independent-particle optics (20 atoms, 48 k-points, 133 empty bands, k·p interpolation between the k-points): 80 s on one H100 GPU.", "r²SCAN+rVV10 single point with independent-particle optics (20 atoms, 48 k-points, 1 k-point for the optics, 36 empty bands): 1.8 min on 4 vCPUs (Intel Xeon 6975P-C).", "Together these used 20 vCPU-minutes and 80 s of an H100."]}}